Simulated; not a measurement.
{"formula": "BaSnO2", "space_group": "P2_1/c", "property": "orbital make-up of the electronic states", "method": {"name": "r²SCAN, with Löwdin's projections of the states", "program": "our DFT code", "known_error": "In our tests on 61 crystals, our DFT code and VASP agreed within 0.05 eV on a centre and 1 point on a share nine times in ten, but another choice of orbitals often changes a share by 10 to 60% of itself, and typically moves a centre by 0.1 eV, or by 0.3 for an early metal's d and 0.7 for a metal's p."}, "notes": ["Our DFT code projects the states on free atoms' orbitals, made orthogonal by Löwdin's method, and our own script averages over energy, so counts and shares are approximate.", "A shell's centre is the mean energy of the middle 80% of its filled states, over all its element's atoms, and its marks are the means around their 10% and 90% points. Its count includes its share of the bonds, so a formally empty shell has one too.", "What a shell has below the lowest energy that is counted, as in the 2s bands of N, O and F, is left out, so its count can be short.", "Energies are from the valence-band top, and states are counted down to −12 eV, or −17 for Ba 5p and Sn 5s. A shell may have gaps between its marks, so its centre is a mean and needn't be a level. Weight in a distant band can pull a mark far out, and the centre too.", "The shares of the highest filled and the lowest empty state are means over any states that are degenerate with them. Those within 0.3 eV can differ, since a flatter band nearby can outweigh that state.", "The rest of the states lies in shells that aren't named, such as most elements' outer s, or in no orbital, as between the atoms. Most metals' empty p shells aren't projected on, so their neighbours' counts and shares take in part of that weight.", "The empty d shell of Ba is projected on for the shares, and not for the counts.", "The d shell of Ba is wide enough to take in part of the neighbours' states, so its weight in the filled states can be too high.", "These states are calculated without spin–orbit coupling, which would split Ba 5p and Sn 5p.", "The remaining notes are on the crystal's structure and ground state.", "The gap in r²SCAN is typically 20 to 30% too narrow, by our tests."], "values": {"filled_shells": {"Ba 5p": {"electrons_per_atom": 5.9, "centre_eV": -12.5, "lower_mark_eV": -12.8, "upper_mark_eV": -12.0}, "Sn 5s": {"electrons_per_atom": 1.4, "centre_eV": -4.9, "lower_mark_eV": -7.7, "upper_mark_eV": -0.6}, "Sn 5p": {"electrons_per_atom": 1.4, "centre_eV": -2.99, "lower_mark_eV": -4.9, "upper_mark_eV": -0.7}, "O 2p": {"electrons_per_atom": 5.1, "centre_eV": -3.06, "lower_mark_eV": -5.4, "upper_mark_eV": -1.7}}, "shares_within_0.3_eV_of_the_valence_band_top_percent": {"O 2p": 38, "Sn 5p": 26, "Sn 5s": 25, "Ba 5d": 7, "the rest": 4}, "shares_within_0.3_eV_of_the_conduction_band_bottom_percent": {"Ba 5d": 42, "Sn 5p": 37, "O 2p": 9, "Sn 5s": 1, "the rest": 11}, "shares_of_the_highest_filled_state_percent": {"O 2p": 36, "Sn 5p": 29, "Sn 5s": 25, "Ba 5d": 5, "the rest": 4}, "shares_of_the_lowest_empty_state_percent": {"Sn 5p": 41, "Ba 5d": 33, "O 2p": 12, "Sn 5s": 1, "the rest": 14}}, "structure": {"cell": {"a": 5.268, "b": 11.015, "c": 5.464, "beta": 92.37}, "sites": [["Ba", "4e", 0.0149, 0.1263, 0.2418], ["Sn", "4e", 0.4893, 0.6285, 0.7556], ["O", "4e", 0.1221, 0.1288, 0.7329], ["O", "4e", 0.448, 0.6979, 0.1063]], "relaxed_in": "r²SCAN", "starting_structure": "a calculated one from the Open Quantum Materials Database"}, "ground_state": {"method": "r²SCAN", "program": "our DFT code", "energy_above_hull_meV_per_atom": 89, "magnetic_order": "none"}, "notes_on_the_results": {"notes": ["The highest energy at which Ba 5p holds most of the states is −12.08 eV, and the next band begins 3.90 eV above that."]}, "run_times": {"this_property": ["Our DFT code, r²SCAN single point with density of states, 2 runs (16 atoms, 75 k-points, 550-point k-mesh for the density of states): 29 to 32 s each on 16 vCPUs (AMD EPYC).", "Of these, the runs added for the analysis of the shells (methods run: r²SCAN) used 7.7 vCPU-minutes.", "Of these, the runs added for the analysis of the band edges (methods run: r²SCAN) used 8.5 vCPU-minutes.", "A calculation may also rest on runs that weren't added for it."]}}